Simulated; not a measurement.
{"formula": "InP", "space_group": "F-43m", "property": "a dopant's or impurity's charge states, levels and formation energy", "of": {"defect": "interstitial Pd"}, "series": ["Guests between the atoms in InP (F-43m)", "Pd between the atoms in different crystals"], "results": {"r²SCAN+rVV10": {"method": {"name": "r²SCAN+rVV10 supercell at one k-point, searched from several starting structures in PBEsol, corrected for its size, and set against HSE06's band edges, with the energies of the states that are stable or nearly so from a larger supercell of 128 atoms at four k-points", "program": "VASP 6.6.1 for the supercells and the alignment of the band edges, and our DFT code for the host's permittivities, gap in HSE06 and competing phases, with our own scripts for the search, the relaxations and the size correction", "known_error": "As it's run here, against 10 measured levels of interstitials (all in Si or Ge), this method was 0.08 eV off on average, or 7% of the gap (18% at worst), where guessing mid-gap is 27% off. Any that it didn't find in the gap (2) count as at its edge. That passed our mark. As it's run here, against 33 measured levels of 4d and 5d metals on a site (21 in Si or Ge), this method was 0.18 eV off on average, or 14% of the gap (35% at worst), and mostly too high, where guessing mid-gap is 26% off. Any that it didn't find in the gap (5) count as at its edge. That passed our mark. The tests of the method as it's run here weren't blind: the calculation, and our rules for which values count, were refined after results on those cases had been seen, though nothing was fitted to them. Formation energies were checked only for 8 interstitial 3d metals in Si, and were 0.43 eV (16%) from measured ones on average, and mostly too low.", "formation_energies": "They are VASP's, all lowered by 0.05 eV, which is our DFT code's difference from it on single points at a charge of 0, each with its own elements. That is because VASP's PAW files here are lighter."}, "values": {"host_band_gap_in_HSE06_eV": 1.42, "stable_charges": [1, 0], "further_charges_may_be_stable": true, "transition_levels": [{"charges": "+1/0", "above_valence_band_eV": 0.26, "below_conduction_band_eV": 1.16}], "formation_energy_with_fermi_level_at_valence_band_top_eV": {"+1": 1.38, "0": 1.64}, "formation_energy_with_fermi_level_in_mid_gap_eV": 1.64, "growth_for_these_energies": {"favours_the_defect": "most", "chemical_potentials_from_elements_at_0_K_eV": {"Pd": -0.83}, "in_equilibrium_with": ["solid PdP₂ from the Materials Project", "solid Pd₂In₃ from the Materials Project"]}, "unpaired_electrons": {"+1": 1, "0": 0}, "capture_of_a_carrier": {"check_of_the_relaxation_energy": {"method": "r²SCAN+rVV10 in VASP, on its own structures, corrected for each cell's size", "in_the_first_supercell_at_one_k_point_eV": 0.14, "in_128_atoms_with_four_k_points_eV": 0.1}, "charge_before": 1, "captures": "electron", "zero_phonon_line_eV": 1.16, "relaxation_energy_eV": 0.14, "mean_phonon_energy_meV": 27, "huang_rhys_factor": 5.2, "classical_barrier_to_nonradiative_capture_eV": 1.87, "emission_peak_if_radiative_eV": 1.02, "emission_width_at_300_K_eV": 0.21}}, "bader_charges": {"method": "Bader's partition of r²SCAN+rVV10's density in our DFT code, on VASP's structures and spins, in units of e. They are usually much smaller than formal charges.", "by_the_cell's_charge": {"+1": {"guest": -0.19, "nearest_neighbours": [{"element": "In", "count": 3, "mean_charge": 0.97, "in_the_perfect_crystal": 0.97}, {"element": "P", "count": 3, "mean_charge": -0.87, "in_the_perfect_crystal": -0.97}]}, "0": {"guest": -0.26, "nearest_neighbours": [{"element": "In", "count": 3, "mean_charge": 0.97, "in_the_perfect_crystal": 0.97}, {"element": "P", "count": 3, "mean_charge": -0.93, "in_the_perfect_crystal": -0.97}]}}}, "second_code": {"method": "Our DFT code repeated the stable states in r²SCAN+rVV10 as single points on VASP's structures and spins, with its own PAW files and its own energies of the elements. It then searched each for a lower electronic state, with the spin free and the atoms held. The structures, the band edges, any change in a larger supercell and any hydrogen-like estimate are taken from the first calculation, so those aren't checked.", "levels_above_valence_band": {"(+1/0)": {"VASP_eV": 0.26, "dft_eV": 0.25, "difference_as_percent_of_the_gap": -0.8}}, "formation_energy_from_the_elements_in_mid_gap": {"VASP_eV": 0.86, "dft_eV": 0.81, "difference_as_percent": -5.9}, "search_by_charge": {"+1": "It found no state more than 0.05 eV lower.", "0": "It found no state more than 0.05 eV lower."}}, "g0w0": {"method": "Our DFT code ran G₀W₀ from r²SCAN, without spin–orbit coupling, on the host's own cell, with a k-mesh of 4×4×4, and on the defect's closed shells, with the supercell's 54 sites and one k-point. A closed shell's quasiparticle gives the level with the atoms held, and our own code corrects that for the cell's size, taking its charge as a point. VASP's energy of the relaxation that follows is added where an electron leaves, and subtracted where one arrives. A level that takes several electrons at once is the mean of its steps. These levels weren't converged in the cell's size or checked against measurements, and a d or f level can depend strongly on the functional from which G₀W₀ starts.", "host's_gap_eV": 1.41, "levels": {"(+1/0)": {"r²SCAN+rVV10's_level_as_percent_of_HSE06's_gap": 18, "G₀W₀'s_level_above_its_valence_band_eV": 0.17, "as_percent_of_its_gap": 12, "steps": [{"from_charge": 0, "to_charge": 1, "G₀W₀'s_level_with_the_atoms_held_eV": 0.11, "r²SCAN+rVV10's_relaxation_energy_eV": 0.11, "further_fall_to_the_orientation_as_found_eV": 0.05, "note": "That relaxation is to the final state as relaxed again from its copy nearest the initial structure. The further fall is probably an artefact of this supercell and its k-point. It enters the level as a relaxation does, since the larger supercell's change counts from the orientation as found.", "change_in_a_larger_supercell_eV": -0.11}]}}}}, "HSE06": {"method": {"name": "HSE06 supercell at one k-point, with the atoms relaxed from where r²SCAN+rVV10 left them after a search in PBEsol, and corrected for its size, with r²SCAN+rVV10's changes of energy in a larger supercell of 128 atoms at four k-points", "program": "Our DFT code, after the semilocal runs in VASP 6.6.1, with our own scripts for the search, the relaxations and the size correction", "known_error": "As it's run here, against 9 measured levels of interstitials (all in Si or Ge), this method was 0.13 eV off on average, or 12% of the gap (28% at worst), where guessing mid-gap is 26% off. Any that it didn't find in the gap (2) count as at its edge. That missed our pass mark, since it lacked over a fifth of the levels. It gave no value for 1 more. As it's run here, against 33 measured levels of 4d and 5d metals on a site (21 in Si or Ge), this method was 0.12 eV off on average, or 10% of the gap (32% at worst), and mostly too high, where guessing mid-gap is 26% off. Any that it didn't find in the gap (6) count as at its edge. That passed our mark. The tests of the method as it's run here weren't blind: the calculation, and our rules for which values count, were refined after results on those cases had been seen, though nothing was fitted to them."}, "values": {"host_band_gap_eV": 1.41, "stable_charges": [1, 0], "further_charges_may_be_stable": true, "transition_levels": [{"charges": "+1/0", "above_valence_band_eV": 0.14, "below_conduction_band_eV": 1.27}]}}, "DD-RSH-CAM": {"method": {"name": "DD-RSH-CAM supercell at one k-point, with the atoms relaxed from where r²SCAN+rVV10 left them after a search in PBEsol, and corrected for its size, with r²SCAN+rVV10's changes of energy in a larger supercell of 128 atoms at four k-points", "program": "Our DFT code, after the semilocal runs in VASP 6.6.1, with our own scripts for the search, the relaxations and the size correction", "known_error": "As it's run here, against 9 measured levels of interstitials (all in Si or Ge), this method was 0.23 eV off on average, or 20% of the gap (54% at worst), and mostly too high, where guessing mid-gap is 26% off. Any that it didn't find in the gap (2) count as at its edge. That missed our pass mark, since it lacked over a fifth of the levels. It gave no value for 1 more. As it's run here, against 31 measured levels of 4d and 5d metals on a site (21 in Si or Ge), this method was 0.17 eV off on average, or 13% of the gap (32% at worst), and mostly too high, where guessing mid-gap is 25% off. Any that it didn't find in the gap (6) count as at its edge. That passed our mark. It gave no value for 2 more. The tests of the method as it's run here weren't blind: the calculation, and our rules for which values count, were refined after results on those cases had been seen, though nothing was fitted to them."}, "values": {"host_band_gap_eV": 1.45, "stable_charges": [1, 0], "further_charges_may_be_stable": true, "transition_levels": [{"charges": "+1/0", "above_valence_band_eV": 0.18, "below_conduction_band_eV": 1.27}], "capture_of_a_carrier": {"check_of_the_relaxation_energy": {"method": "r²SCAN+rVV10 in VASP, on its own structures, corrected for each cell's size", "in_the_first_supercell_at_one_k_point_eV": 0.14, "in_128_atoms_with_four_k_points_eV": 0.1}, "charge_before": 1, "captures": "electron", "zero_phonon_line_eV": 1.27, "relaxation_energy_eV": 0.17, "mean_phonon_energy_meV": 26, "huang_rhys_factor": 6.5, "classical_barrier_to_nonradiative_capture_eV": 1.75, "emission_peak_if_radiative_eV": 1.1, "emission_width_at_300_K_eV": 0.23}}}}, "formation_energy_from_the_elements_in_mid_gap": {"about": "The guest comes from its element at 0 K, and any atom that it replaces returns to its own, so no compound limits their chemical potentials. The Fermi level is in the middle of HSE06's gap, and each method has its own lowest charge there. The elements have r²SCAN's structures and magnetic orders in each method, but for weak moments and moves worth under 0.05 eV, and any change that r²SCAN found in a larger supercell is added in each. Unless it's noted otherwise, the r²SCAN and rev-vdW-DF2 values are VASP's, shifted by our DFT code's difference from it on single points in r²SCAN. The HSE06 value comes from the same code and supercells as its levels, with no dispersion forces. The rev-vdW-DF2 value comes from single points in VASP on r²SCAN's structures and spins, at each charge within 0.5 eV of the lowest in r²SCAN. HSE06's and rev-vdW-DF2's formation energies haven't been checked against measurements. HSE06's value rests on elemental Pd, and a hybrid is poorly suited to a metal with partly filled d bands.", "r²SCAN+rVV10": {"program": "VASP, shifted towards our DFT code", "charge": 0, "energy_eV": 0.81}, "HSE06": {"program": "our DFT code", "charge": 0, "energy_eV": 0.48, "by_charge_with_fermi_level_at_valence_band_top_eV": {"+1": 0.34, "0": 0.48}}, "rev-vdW-DF2": {"program": "VASP, shifted towards our DFT code", "charge": 0, "energy_eV": 0.84}, "agreement": {"on_the_sign": "they agree", "spread_eV": 0.36, "spread_as_percent_of_the_mean_size": 51}}, "explaining_quantities": {"about": "These are for the first supercell, and the charges that came out stable, except those whose energy is only an estimate. Each functional relaxes from the last one's structure, and stops once it's predicted to gain under 8 meV more (16 in r²SCAN, after its first step), so distances may be a few hundredths of an Å off its own minimum, or still the last one's. One k-point can split bonds that should be equal, by as much as 6% for a soft centre in a narrow gap, and so a splitting of that size doesn't show a real distortion. A guest's move off its site may be false too. Orbitals are Kohn–Sham ones at the supercell's one k-point, which misses the band edges, and count from that functional's own valence-band top with no correction for the cell's charge, so they aren't transition levels. The nearest atoms needn't all be bonded.", "host_band_edges_on_r²SCAN+rVV10's_structure_with_the_mean_potentials_aligned": {"r²SCAN+rVV10": {"valence_band_top_eV": 0.0, "conduction_band_bottom_eV": 1.06}, "HSE06": {"valence_band_top_eV": -0.24, "conduction_band_bottom_eV": 1.18}}, "host_static_permittivity_in_r²SCAN_principal_values": [12.5, 12.5, 12.5], "r²SCAN+rVV10": {"moments_and_shares": "within VASP's atomic spheres", "by_charge": {"+1": {"nearest_atoms_Å": {"P": [2.4, 2.46, 2.49], "In": [2.73, 2.75, 2.76]}, "largest_move_of_a_host_atom_Å": 0.15, "the_cell's_moment_μB": 1, "moment_on_the_guest_μB": 0.2, "highest_filled_orbital": {"eV": 0.08, "percent_on_the_guest": 18}, "lowest_empty_orbital": {"eV": 0.37, "percent_on_the_guest": 29}}, "0": {"no_atom_moved_in_this_functional": true, "nearest_atoms_Å": {"P": [2.45, 2.46, 2.48], "In": [2.72, 2.73, 2.74]}, "largest_move_of_a_host_atom_Å": 0.09, "the_cell's_moment_μB": 0, "highest_filled_orbital": {"eV": 0.14, "percent_on_the_guest": 28}, "lowest_empty_orbital": {"eV": 2.13, "percent_on_the_guest": 4}}}}, "HSE06": {"moments_and_shares": "Hirshfeld's and Voronoi's, in our DFT code", "by_charge": {"+1": {"nearest_atoms_Å": {"P": [2.4, 2.46, 2.48], "In": [2.73, 2.75, 2.77]}, "largest_move_of_a_host_atom_Å": 0.15, "the_cell's_moment_μB": 1, "moment_on_the_guest_μB": 0.24, "highest_filled_orbital": {"eV": 0.0, "percent_on_the_guest": 8}, "lowest_empty_orbital": {"eV": 0.7, "percent_on_the_guest": 21}}, "0": {"nearest_atoms_Å": {"P": [2.46, 2.47, 2.49], "In": [2.72, 2.73, 2.74]}, "largest_move_of_a_host_atom_Å": 0.08, "the_cell's_moment_μB": 0, "highest_filled_orbital": {"eV": 0.07, "percent_on_the_guest": 14}, "lowest_empty_orbital": {"eV": 2.58, "percent_on_the_guest": 2}}}}, "DD-RSH-CAM": {"moments_and_shares": "Hirshfeld's and Voronoi's, in our DFT code", "by_charge": {"+1": {"no_atom_moved_in_this_functional": true, "nearest_atoms_Å": {"P": [2.4, 2.46, 2.49], "In": [2.73, 2.75, 2.76]}, "largest_move_of_a_host_atom_Å": 0.15, "the_cell's_moment_μB": 1, "moment_on_the_guest_μB": 0.26, "highest_filled_orbital": {"eV": -0.04, "percent_on_the_guest": 5}, "lowest_empty_orbital": {"eV": 0.84, "percent_on_the_guest": 21}}, "0": {"nearest_atoms_Å": {"P": [2.47, 2.48, 2.5], "In": [2.72, 2.73, 2.74]}, "largest_move_of_a_host_atom_Å": 0.08, "the_cell's_moment_μB": 0, "highest_filled_orbital": {"eV": 0.03, "percent_on_the_guest": 11}, "lowest_empty_orbital": {"eV": 2.67, "percent_on_the_guest": 2}}}}}, "structure": {"host": {"relaxed_in": "r²SCAN+rVV10", "relaxed_by": "our DFT code", "cell": {"a": 5.886}, "sites": [["In", "4a", 0, 0, 0], ["P", "4c", 0.25, 0.25, 0.25]], "starting_structure": "a measured one from the Crystallography Open Database"}, "defect_in_r²SCAN+rVV10": {"supercell_vectors_Å": [[-8.829, 0.0, 8.829], [0.0, 8.829, 8.829], [-8.829, 8.829, 0.0]], "the_16_nearest_atoms_from_the_guest_by_charge_Å": {"+1": [["P", 1.05, -1.87, 1.09], ["P", 1.09, 1.11, -1.9], ["P", -1.93, 1.11, 1.11], ["In", 2.67, -0.33, -0.41], ["In", -0.46, -0.33, 2.69], ["In", -0.4, 2.7, -0.38], ["P", -1.86, -1.83, -1.83], ["In", -0.39, -0.37, -3.35], ["In", -0.41, -3.35, -0.38], ["In", -3.39, -0.37, -0.38], ["P", 4.05, 1.11, 1.12], ["P", 1.07, 1.11, 4.07], ["P", 1.09, 4.07, 1.11], ["In", 2.52, 2.55, 2.55], ["P", 4.02, -1.88, -1.87], ["P", -1.91, 4.04, -1.87]], "0": [["P", 1.16, -1.14, 1.83], ["P", -1.84, -1.14, -1.17], ["P", 1.16, 1.85, -1.18], ["In", -0.35, -2.67, 0.33], ["In", 2.69, 0.36, 0.33], ["In", -0.34, 0.36, -2.7], ["P", -1.79, 1.8, 1.79], ["In", -0.32, 0.33, 3.28], ["In", -3.29, 0.34, 0.31], ["In", -0.32, 3.29, 0.31], ["P", 1.14, -4.09, -1.15], ["P", 4.1, -1.13, -1.15], ["P", 1.14, -1.13, -4.11], ["In", 2.59, -2.57, -2.6], ["P", -1.83, -4.07, 1.83], ["P", 4.08, 1.84, 1.83]]}}}, "notes": {"on all the methods": ["Charges from +4 to 0 were calculated, in a supercell of 54 atoms whose images lie 12.5 Å apart. There, at one mean-value k-point, away from Γ, VASP relaxed 67 defect structures with PBEsol, and then, with r²SCAN+rVV10, the best at each charge that the defect held. A relaxation stops, often at its first step in the second functional, once it is predicted to gain under 4 meV more in the first or 8 meV in the second (16 after its first step), and that gain is counted. One that runs out of steps may have up to 50 meV left. The size correction (after Kumagai and Oba) uses a static permittivity of 12.5. Of the structures in PBEsol, 36 began from random places, at charges of +2, +1 and 0. Where PBEsol left other forms near the best there, the lowest few were relaxed in r²SCAN+rVV10 too. That stage, with its finds carried to nearby charges, lowered the first supercell's own state by 0.58 eV at +4, 0.18 eV at +3, 0.35 eV at +2 and 0.08 eV at +1. Since the first supercell's size can decide between close structures, two more of them, at charges of +1 and 0, were relaxed in r²SCAN+rVV10 in a larger one too. No clearly lower state came of that.", "Only its likeliest places and some random ones were calculated, so a lower one may have been missed.", "A guest that takes a host atom's site, and leaves that atom between the others, can count as this defect too, but the search often misses such forms. The values aren't compared with those of the two as separate defects, which may cost less.", "Only the nearest neighbours are listed, so longer bonds may be left out.", "Every value leaves out spin–orbit coupling, which in r²SCAN+rVV10 narrows the host's gap by 0.03 eV (3%).", "The host was relaxed with its symmetry kept. On a coarser k-mesh that both codes took, VASP's gap with the supercell's PAW files differs from our DFT code's in HSE06 by −0.004 eV (−0.2%), and in DD-RSH-CAM by −0.016 eV (−1.1%).", "DD-RSH-CAM's share of exact exchange comes from the electronic permittivity in r²SCAN, and wasn't made self-consistent. Fitted to the screening in the random-phase approximation on r²SCAN's bands, its inverse range is 1.20 Å⁻¹.", "The search can still miss a lower structure. In 91 settled defects of a random sample, twelve further random starting structures at each charge that they held lowered the least energy at some Fermi level by over 0.1 eV in 11, in r²SCAN's first supercell. The median of those falls was 0.4 eV (17% of the gap), and the largest 1.9 eV. Counting unstable charges too, 27 of 424 states fell by over 0.1 eV. This record's values include no such further random structures.", "At a charge of +3, +2 and +1, the stage with random starts replaced the search's earlier state, for a gain of under 0.5 eV. That earlier state may not have gone on to any larger supercell or hybrid, where it could be the lower. ", "To scale any error here, 0.1 eV is 7.1% of this crystal's gap in HSE06. The tests and other runs of ours that the methods' notes cite mostly used earlier builds of the programs."], "on r²SCAN+rVV10": ["Aligned by the mean electrostatic potential, HSE06's valence-band top lies 0.24 eV below r²SCAN+rVV10's, and its conduction-band bottom 0.12 eV above r²SCAN+rVV10's, whose gap is 1.06 eV with the supercell's settings. Unless it is said below, a deep level stays put while those edges move, so its depth changes by that edge's shift.", "With r²SCAN+rVV10, VASP also relaxed the states that are stable or nearly so in a larger supercell, of 128 atoms whose images lie 16.6 Å apart, and corrected them likewise. That changed their energies by +0.15 eV at +1 and +0.04 eV at 0. In that cell they and the perfect crystal were last relaxed with four k-points in place of one, which by itself changed their energies by up to 0.08 eV. One more state was run in that cell, but at a charge of +2, a carrier that was held in the first cell didn't stay localised there by our test, which can be too strict, so its energy is less sure. The results include those changes, while the structures and the relaxation that follows a capture are the first cell's. Any other charge takes the change of the nearest one that was repeated. Counting from the valence-band top, the first cell alone gave (+1/0) at 0.37 eV. A still larger cell might move (+1/0) by up to as much again, either way.", "Where one more hole or electron leaves the structure and the other spins much as they were, the number of such carriers that are taken to move with their band edge grows by at most one, and beyond the stable charges it doesn't fall. ", "At a charge of +1, with one unpaired electron and 45% of the atoms' spin on one Pd and one P, it has 3 P at 2.40 to 2.49 Å and 3 In at 2.73 to 2.76 Å. At a charge of 0, it has 3 P at 2.45 to 2.48 Å and 3 In at 2.72 to 2.74 Å.", "From its element at 0 K, whatever else that would form, it costs 0.83 eV less.", "At a charge of +1 the defect can capture an electron from the conduction-band bottom, which frees 1.16 eV. The atoms then move, by 2.0 amu^½ Å in mass-weighted distance, and give 0.14 eV to phonons, so the emission peaks at 1.02 eV. Of that relaxation, 0.04 eV is the correction for the cell's size, mostly for the ions' polarisation beyond it. The motion and its forces are only those within the cell. By the forces that set off that motion, the phonons' mean energy is 27 meV, and so the Huang–Rhys factor is 5.2. That makes the band 0.14 eV wide at half its height in the cold, and 0.21 eV at 300 K. The two states' parabolas cross 1.9 eV up, which is the classical barrier to capture without light. Any error in HSE06's gap passes into these energies. The two charges' structures weren't found in matching places and orientations, and copies that are alike in the crystal can differ in energy in this supercell at its one k-point. So the final state was relaxed again from its copy nearest the initial structure, and ended 0.08 eV higher. The forces lead towards that copy, so the relaxation and distance above are to it. Stiff modes rule the phonons' mean energy, so the Huang–Rhys factor is a lower bound. This isn't the light of a transition within Pd's own d or f shells, which wasn't calculated. In our tests of an earlier version of this method in GaN, emission peaks were 0.15 to 0.9 eV too low, or 4 to 26% of its gap.", "Where Pd has a partly filled d or f shell, its levels are less sure, since r²SCAN misplaces such a shell. No run was made at a negative charge, since the search stops where PBEsol shows no level of the defect's own for more electrons, so such a state isn't ruled out.", "These numbers aren't settled, and are only for information. With the Fermi level at the valence-band top, the formation energy came out at 2.68 eV at a charge of +4.", "At a charge of +3, where it isn't stable, the last carriers may be the band's own, which only so small a cell holds near the defect.", "The chemical potentials rest on energies at 0 K in r²SCAN+rVV10, by our DFT code, of the elements, the host and any competing phases, each relaxed within its symmetry and searched for lower magnetic states in small cells. Those phases were picked from lists of known and predicted crystals by earlier calculations and learned potentials' estimates, so one may have been missed. Unmeasured cells that seem to be only the host with a little of the guest weren't counted."], "on HSE06": ["Our DFT code then relaxed the perfect cell and six of the defect's structures in HSE06, on the same lattice but without dispersion forces. The perfect cell's atoms hardly moved. The valence-band top is the perfect cell's highest level, moved by HSE06's step from its k-point to the true top, and the gap of 1.4 eV is HSE06's by our DFT code.", "At each structure's end our DFT code searched for a lower electronic state, with the net spin free. The atoms were held in that search, so it can miss a state that is lower only once they have moved. At a charge of +2 the state that counts is that search's, with no net spin, and lies 0.13 eV below the state with two unpaired electrons from which the search began, which is part of its gain on relaxing.", "With r²SCAN+rVV10, VASP also relaxed the states that are stable or nearly so in a larger supercell, of 128 atoms whose images lie 16.6 Å apart, and corrected them likewise. That changed their energies by +0.15 eV at +1 and +0.04 eV at 0. In that cell they and the perfect crystal were last relaxed with four k-points in place of one, which by itself changed their energies by up to 0.08 eV. One more state was run in that cell, but at a charge of +2, a carrier that was held in the first cell didn't stay localised there by our test, which can be too strict, so its energy is less sure. HSE06 wasn't run in that cell, and its energies at those charges are given the same changes. A still larger cell might move a level by up to as much again, either way. Any other charge takes the change of the nearest one that was repeated.", "As the Fermi level rises through the gap, the defect's charge goes from +1 to 0. (+1/0) lies 0.14 eV above the valence-band top and 1.27 eV below the conduction-band bottom. No negative state was found to be stable in the gap.", "Counting from the valence-band top, the study from r²SCAN+rVV10's energies, in the same gap, has (+1/0) at 0.26 eV.", "At a charge of +1, with one unpaired electron and 43% of the atoms' spin on one Pd and one P, it has 3 P at 2.40 to 2.48 Å and 3 In at 2.73 to 2.77 Å. At a charge of 0, it has 3 P at 2.46 to 2.49 Å and 3 In at 2.73 Å.", "The defect's own relaxation in HSE06 gained 0.03 eV at +4, 0.02 eV at +3, 0.14 eV at +2, 0.01 eV at +1 and 0.01 eV at 0.", "Where Pd has a partly filled d or f shell, its levels are less sure, since its starting structures and spins come from semilocal functionals, and a hybrid too can misplace such a shell. No run was made at a negative charge, since the search stops where PBEsol shows no level of the defect's own for more electrons, so such a state isn't ruled out."], "on DD-RSH-CAM": ["Our DFT code then relaxed the perfect cell and six of the defect's structures in DD-RSH-CAM, on the same lattice but without dispersion forces. The perfect cell's atoms hardly moved. The valence-band top is the perfect cell's highest level, moved by DD-RSH-CAM's step from its k-point to the true top, and the gap of 1.5 eV is DD-RSH-CAM's by our DFT code. DD-RSH-CAM's share of exact exchange falls from 100% at short range to 10% at long range, which is the inverse of the crystal's electronic permittivity, and is half way between at 0.4 Å.", "At each structure's end our DFT code searched for a lower electronic state, with the net spin free. The atoms were held in that search, so it can miss a state that is lower only once they have moved. At a charge of +2 the state that counts is that search's, with no net spin, and lies 0.13 eV below the state with two unpaired electrons from which the search began, which is part of its gain on relaxing.", "With r²SCAN+rVV10, VASP also relaxed the states that are stable or nearly so in a larger supercell, of 128 atoms whose images lie 16.6 Å apart, and corrected them likewise. That changed their energies by +0.15 eV at +1 and +0.04 eV at 0. In that cell they and the perfect crystal were last relaxed with four k-points in place of one, which by itself changed their energies by up to 0.08 eV. One more state was run in that cell, but at a charge of +2, a carrier that was held in the first cell didn't stay localised there by our test, which can be too strict, so its energy is less sure. DD-RSH-CAM wasn't run in that cell, and its energies at those charges are given the same changes. A still larger cell might move a level by up to as much again, either way. Any other charge takes the change of the nearest one that was repeated.", "As the Fermi level rises through the gap, the defect's charge goes from +1 to 0. (+1/0) lies 0.18 eV above the valence-band top and 1.27 eV below the conduction-band bottom. No negative state was found to be stable in the gap.", "Counting from the valence-band top, the study from r²SCAN+rVV10's energies, in HSE06's gap of 1.4 eV, has (+1/0) at 0.26 eV. That puts (+1/0) 1.16 eV below HSE06's conduction-band bottom.", "At a charge of +1, with one unpaired electron and 44% of the atoms' spin on one Pd and one P, it has 3 P at 2.40 to 2.49 Å and 3 In at 2.73 to 2.76 Å. At a charge of 0, it has 3 P at 2.47 to 2.50 Å and 3 In at 2.73 Å.", "The defect's own relaxation in DD-RSH-CAM gained 0.01 eV at +4, 0.00 eV at +3, 0.13 eV at +2, 0.00 eV at +1 and 0.01 eV at 0.", "At a charge of +1 the defect can capture an electron from the conduction-band bottom, which frees 1.27 eV. The atoms then move, by 2.2 amu^½ Å in mass-weighted distance, and give 0.17 eV to phonons, so the emission peaks at 1.10 eV. Of that relaxation, 0.04 eV is the correction for the cell's size, mostly for the ions' polarisation beyond it. The motion and its forces are only those within the cell. By the forces that set off that motion, the phonons' mean energy is 26 meV, and so the Huang–Rhys factor is 6.5. That makes the band 0.16 eV wide at half its height in the cold, and 0.23 eV at 300 K. The two states' parabolas cross 1.8 eV up, which is the classical barrier to capture without light. Any error in DD-RSH-CAM's gap passes into these energies. The two charges' structures weren't found in matching places and orientations, and copies that are alike in the crystal can differ in energy in this supercell at its one k-point. So the final state was relaxed again from its copy nearest the initial structure, and ended 0.07 eV higher. The forces lead towards that copy, so the relaxation and distance above are to it. Stiff modes rule the phonons' mean energy, so the Huang–Rhys factor is a lower bound. This isn't the light of a transition within Pd's own d or f shells, which wasn't calculated. This hybrid's light, as it's calculated here, wasn't checked against measurement.", "Where Pd has a partly filled d or f shell, its levels are less sure, since its starting structures and spins come from semilocal functionals, and a hybrid too can misplace such a shell. No run was made at a negative charge, since the search stops where PBEsol shows no level of the defect's own for more electrons, so such a state isn't ruled out."]}, "run_times": ["HSE06 single point, with a search for lower states, in our DFT code (54 atoms): 14 s on one H200.", "HSE06 relaxation, with a search for lower states, in our DFT code, 7 runs (54 to 55 atoms): 12 to 29 s each on one H200.", "HSE06 band edges of the host in our DFT code (2 atoms): 5 s on 16 vCPUs (AMD EPYC).", "DD-RSH-CAM single point, with a search for lower states, in our DFT code, 2 runs (54 to 55 atoms): 12 to 24 s each on one H200.", "DD-RSH-CAM relaxation, with a search for lower states, in our DFT code, 7 runs (54 to 55 atoms): 15 to 37 s each on one H200.", "DD-RSH-CAM band edges of the host in our DFT code (2 atoms): 7 s on 16 vCPUs (AMD EPYC).", "DD-RSH-CAM relaxation, with a search for lower states, in our DFT code (55 atoms): 339 s on 8 vCPUs (AMD EPYC).", "HSE06 single point of a reference in our DFT code (1 atoms): 12 s on 8 vCPUs (AMD EPYC).", "r²SCAN+rVV10 single point, with a search for lower states, in our DFT code, 3 runs (54 to 55 atoms): 28 to 47 s each on 8 vCPUs (AMD EPYC).", "r²SCAN+rVV10 single point of a reference in our DFT code (1 atoms): 4 s on 8 vCPUs (Intel Xeon).", "G₀W₀ of the host in our DFT code (2 atoms): 13 s on 16 vCPUs (AMD EPYC).", "G₀W₀ of a doped supercell in our DFT code (55 atoms): 164 s on 16 vCPUs (AMD EPYC)."]}